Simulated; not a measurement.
{"subject": "A step of wet etching: the Ge–H bond of GeH(GeH₃)₂–H, attacked in water by H₂O₂, as an oxidant, with no further water molecules", "context": "The cluster is a free molecule that stands for one site of germanium, with no lattice to hold it. The etchant is met in peroxide baths. Clusters and etchants are crossed systematically, so this needn't be a workable etch, and one step's rate isn't a film's etch rate.", "cluster_smiles": "[GeH3][GeH:1]([GeH3])[H:2]", "etchant_smiles": "[OH:3][OH:4]", "numbered_atoms": "1 is the centre, 2 leaves it, and 3 or an atom like it attacks, and parts from 4. Protons on N, O, S and halogens are free to move, so the names are of the starting forms.", "total_charge": 0, "method": {"search": "A learned potential (OrbMol-v2), with a correction for the solvent that we fitted to DFT, searched at random for the complexes, intermediates and saddles, with protons passing directly or by way of the other molecules. It kept only paths on which the named etchant breaks the named bond, though a water may bind the centre too, and which leave the cluster's other bonds whole. So an attack by another of the molecules, on another bond or on a capping group may be faster. Most of that search ran on a quicker network that we taught to copy the potential, which then refined the lowest. All structures are closed shells, so no path by way of radicals, or of the solid's own electrons and holes, was searched.", "structures_and_vibrations": "B3LYP-D4 in PySCF, in a C-PCM continuum of water with SMD's radii (but at least 2 Å for metals), then converged the lowest candidates, followed each saddle downhill to both its ends by relaxations in short steps, and gave the vibrations, by differences of its forces. Its basis is def2-SVP on H to F, and def2-TZVP on heavier atoms without the main groups' f functions, with diffuse functions on N, chalcogens and halogens. Every structure, vibration and energy here is from DFT or beyond. ", "energies": "Final energies are single points by PySCF, in the def2-TZVPD basis with density fitting, in SMD's continuum of water at 25 °C, with SMD18's radii for Br and I and at least 2 Å for each metal. Elements past Kr have def2's scalar-relativistic core potentials, and there is no other relativity, no spin–orbit coupling and no counterpoise correction. The second continuum is C-PCM, with 1.2 times the van der Waals radii (1.32 Å for H, and at least 2.4 Å for metals) and no surface tensions. The values in a vacuum are on the same structures. There most ions with two or more negative charges don't bind their last electrons, which only the basis holds in. CCSD(T) is a composite estimate of its basis limit in a vacuum, with ωB97M-V's solvation energy added: Hartree–Fock in quadruple zeta, MP2's correlation extrapolated from triple and quadruple zeta (both by PySCF), and Psi4's DLPNO-CCSD(T) less its local MP2 in triple zeta, with its normal cut-offs, but for a tight one on pairs and looser ones on triples. The bases are jun-cc-pV(n+d)Z for H, B to F and Al to Cl, cc-pwCVnZ for the d block, and aug-cc-pwCVnZ less its highest diffuse shell for the heavier p block, with core potentials from Cu on. The d block's outer cores and the heavier p block's d shells are correlated, and other cores are frozen. On 14 small reactions of ours, the local approximation was 0.014 eV (0.6% of their mean size) from canonical CCSD(T) on average, and at most 0.04 eV (3%), and bound every complex a little too weakly.", "charges_and_bond_orders": "Charges, Wiberg's bond orders (both in intrinsic atomic orbitals) and frontier levels are ωB97M-V's in SMD. Atoms are numbered by their lines in that point's own structure, and angles are in degrees.", "free_energies": "A free energy adds to each method's energy the zero-point and thermal terms of a rigid rotor and harmonic oscillator, with Grimme's free-rotor entropy for soft modes, at 1 mol/L. Each state is the lowest arrangement that was found for it, with no symmetry number or entropy of conformers, so values are for one bond. Changes of conformer and of hydrogen bonds, the moves of protons away from an intermediate's centre or within the reactants' and products' complexes, and a metal's uptake of water are all taken to be fast.", "barriers_and_rates": "The barrier is the largest rise in free energy along the path, from the separate reactants, their complex, or any intermediate that is reached before that rise's top. B3LYP-D4, with estimated thermal terms, judges which minima off the path are so reached. But where such a minimum seemed deep enough to raise the barrier, and its way in lay within about 30 kJ/mol of that top, ωB97M-V at 25 °C settles it for all methods. Every method's barrier is along the path that is lowest by ωB97M-V, which needn't be its own lowest. Rates are Eyring's, with no tunnelling or recrossing. The continuum is that of pure water at 25 °C at every temperature, which is a rough stand-in for a hot or concentrated bath, and its own entropy is counted in the energy. Bringing molecules together costs a gas's entropy here, so a barrier from the separate reactants probably grows too fast with temperature, by roughly 15 kJ/mol in 100 K, and these rates give no reliable activation energy."}, "known_errors": "These calculations missed their check against measurements, in every method. On 31 measured rates of molecules in water, ωB97M-V's barriers are 13 kJ/mol (17%) off on average, which is over a hundredfold in rate. It orders 49 of 53 clearly different pairs of molecules' rates rightly, but its differences are about as far off as the measured ones are large. Against 19 etch rates of Si, Ge and their compounds, each taken as one site's barrier, it's 27 kJ/mol (30%) off, and orders only 16 of 21 clear pairs rightly, so it doesn't predict selectivities. Its 22 activation energies are 30 kJ/mol (51%) too low on average. No molecule tested an oxidation, fluoride's attack on Si, or any bond of Si or Ge but Si–O, and nothing tested HfO₂, ZrO₂, a low-k film or any III–V compound but AlN. For bonds of Ge, ωB97M-V rightly makes SiGe slower than Si in TMAH, but with a barrier 40 kJ/mol (46%) too high. That of Ge in H₂O₂ is 57 (83%) too high, which wrongly makes it slower than Si there, though it really etches far faster. In our oxidations by peroxides, ωB97M-V is on average 14 kJ/mol (about 12% of the barrier) above CCSD(T) at 100 highest saddles whose O–O is over 1.7 Å, by up to 49, but on average level with it at 292 shorter ones. So a barrier with a long O–O is probably too high, and its choice between two mechanisms with unlike O–O lengths is unreliable. The products' complex is the lowest oxidised form that was found, which may lie further steps beyond the last saddle. In our own tests, three new searches in place of the one, with an earlier and less thorough way of following them up, moved 102 barriers by 4 kJ/mol (6%) on average, 13 of them by over 10, and by at most 26. Converging and vibrating the structures again in a triple-zeta basis on every atom moved 21 smaller cases' barriers by 1.2 kJ/mol (1.4%) on average, and by at most 4. The forces leave out the grid's response. Adding it, on a finer grid, moved 34 structures' free energies by 0.3 kJ/mol on average (0.4% of a typical barrier), and by at most 3.", "separate_reactants": {"about": "The zero of every level is the cluster alone at 1 mol/L, and the etchant together with its waters at 1 mol/L, each in the continuum.", "cluster": {"centre": "Ge2", "centre's_charge": 0.15, "centre's_neighbours": [{"atoms": "Ge2–H7", "group": "H, which leaves", "length_ang": 1.546, "bond_order": 0.97, "charge": -0.08}, {"atoms": "Ge2–Ge1", "group": "GeH₃", "length_ang": 2.437, "bond_order": 0.99, "charge": 0.28, "angle_from_the_leaving_atom": 110}, {"atoms": "Ge2–Ge3", "group": "GeH₃", "length_ang": 2.437, "bond_order": 0.99, "charge": 0.28, "angle_from_the_leaving_atom": 110}, {"atoms": "Ge2–H8", "group": "H", "length_ang": 1.546, "bond_order": 0.97, "charge": -0.08, "angle_from_the_leaving_atom": 107}], "highest_filled_eV": -9.348, "lowest_empty_eV": 1.337}, "etchant_with_its_waters": {"molecules": "H₂O₂", "highest_filled_eV": -11.166}}, "mechanism": "oxidation in one step", "lowest_path_found": [{"point": "the reactants' complex", "molecules": "Ge₃H₈ + H₂O₂", "free_energy_at_25_C_kJ_per_mol": {"ωB97M-V": 23.2, "PBE0-D3(BJ)": 21.9, "r²SCAN-D4": 23.4, "LC-ωPBE-D3(BJ)": 23.8, "ωB97M-V in C-PCM": 34.2}, "energy_without_thermal_terms_by_ωB97M-V_kJ_per_mol": -15.6, "centre": "Ge2", "centre's_charge": 0.14, "centre's_neighbours": [{"atoms": "Ge2–H4", "group": "H, which leaves", "length_ang": 1.546, "bond_order": 0.97, "charge": -0.07}, {"atoms": "Ge2–Ge1", "group": "GeH₃", "length_ang": 2.438, "bond_order": 0.99, "charge": 0.28, "angle_from_the_leaving_atom": 109}, {"atoms": "Ge2–Ge3", "group": "GeH₃", "length_ang": 2.435, "bond_order": 1.0, "charge": 0.29, "angle_from_the_leaving_atom": 108}, {"atoms": "Ge2–H10", "group": "H", "length_ang": 1.545, "bond_order": 0.97, "charge": -0.08, "angle_from_the_leaving_atom": 107}], "imaginary_modes_counted_as_real_per_cm": ["23i"]}, {"point": "saddle 1", "what": "Between the two ends of its descents, Ge2–O6 forms, H4–O6 forms, Ge2–H4 breaks, O5–O6 breaks and H15 moves from O6 to O5.", "unstable_mode_per_cm": "869i", "that_mode_mostly_changes": ["H4–O6", "Ge2–H4"], "free_energy_at_25_C_kJ_per_mol": {"ωB97M-V": 162.6, "PBE0-D3(BJ)": 124.3, "r²SCAN-D4": 85.5, "LC-ωPBE-D3(BJ)": 186.7, "ωB97M-V in C-PCM": 171.0}, "energy_without_thermal_terms_by_ωB97M-V_kJ_per_mol": 137.5, "centre": "Ge2", "centre's_charge": 0.19, "centre's_neighbours": [{"atoms": "Ge2–H4", "group": "H, which leaves", "length_ang": 1.683, "bond_order": 0.59, "charge": 0.06}, {"atoms": "Ge2–Ge1", "group": "GeH₃", "length_ang": 2.439, "bond_order": 0.98, "charge": 0.3, "angle_from_the_leaving_atom": 104}, {"atoms": "Ge2–Ge3", "group": "GeH₃", "length_ang": 2.438, "bond_order": 0.98, "charge": 0.3, "angle_from_the_leaving_atom": 104}, {"atoms": "Ge2–O6", "group": "OH(O)", "length_ang": 2.968, "bond_order": 0.12, "charge": -0.46, "hydrogen_bonds_accepted": 0, "angle_from_the_leaving_atom": 7}, {"atoms": "Ge2–H10", "group": "H", "length_ang": 1.545, "bond_order": 0.96, "charge": -0.06, "angle_from_the_leaving_atom": 105}], "other_changing_bonds": [{"atoms": "H4–O6", "length_ang": 1.315, "bond_order": 0.33}, {"atoms": "O5–O6", "length_ang": 1.801, "bond_order": 0.62}, {"atoms": "O5–H15", "length_ang": 2.049, "bond_order": 0}]}, {"point": "the products' complex", "molecules": "Ge₃H₈O + H₂O", "free_energy_at_25_C_kJ_per_mol": {"ωB97M-V": -341.1, "PBE0-D3(BJ)": -338.3, "r²SCAN-D4": -338.8, "LC-ωPBE-D3(BJ)": -340.9, "ωB97M-V in C-PCM": -328.7}, "energy_without_thermal_terms_by_ωB97M-V_kJ_per_mol": -386.4, "centre": "Ge2", "centre's_charge": 0.57, "centre's_neighbours": [{"atoms": "Ge2–H4", "group": "H(O), which leaves", "length_ang": 2.971, "bond_order": 0, "charge": 0.38}, {"atoms": "Ge2–Ge1", "group": "GeH₃", "length_ang": 2.437, "bond_order": 0.98, "charge": 0.28}, {"atoms": "Ge2–Ge3", "group": "GeH₃", "length_ang": 2.442, "bond_order": 0.96, "charge": 0.26}, {"atoms": "Ge2–O6", "group": "OH", "length_ang": 1.855, "bond_order": 0.71, "charge": -0.85, "hydrogen_bonds_accepted": 0}, {"atoms": "Ge2–H10", "group": "H", "length_ang": 1.548, "bond_order": 0.93, "charge": -0.09}]}], "barrier": {"at_25_C_kJ_per_mol": {"ωB97M-V": 162.6, "PBE0-D3(BJ)": 124.3, "r²SCAN-D4": 85.5, "LC-ωPBE-D3(BJ)": 186.7, "ωB97M-V in C-PCM": 171.0}, "range_over_the_methods_kJ_per_mol": 101.2, "that_range_as_percent_of_ωB97M-V's_barrier": 62, "by_ωB97M-V_it_runs": "from the separate reactants to saddle 1", "its_parts_by_ωB97M-V_kJ_per_mol": {"energy_in_a_vacuum": 146.1, "the_continuum": -8.7, "zero_point_energy": -9.1, "thermal_enthalpy": 4.1, "minus_T_times_entropy": 30.2}, "the_same_rise_by_the_structures'_B3LYP-D4_kJ_per_mol": 109.0}, "rates": [{"celsius": 25, "barrier_by_ωB97M-V_kJ_per_mol": 162.6, "log10_of_the_rate_per_second_with_1_mol_per_L_of_etchant": {"ωB97M-V": -15.7, "PBE0-D3(BJ)": -9.0, "r²SCAN-D4": -2.2, "LC-ωPBE-D3(BJ)": -19.9, "ωB97M-V in C-PCM": -17.2}, "log10_of_the_dilute_rate_constant_from_the_separate_reactants_by_ωB97M-V_L_per_mol_s": -15.7}, {"celsius": 80, "barrier_by_ωB97M-V_kJ_per_mol": 168.9, "log10_of_the_rate_per_second_with_1_mol_per_L_of_etchant": {"ωB97M-V": -12.1, "PBE0-D3(BJ)": -6.4, "r²SCAN-D4": -0.7, "LC-ωPBE-D3(BJ)": -15.7, "ωB97M-V in C-PCM": -13.3}}], "net_reaction": {"about": "That bond's reaction with the neutral reagent, between separate molecules in the continuum with no explicit water, each at 1 mol/L but for water, which is pure. The path's own products may differ from these, as by taking up water. Against eight measured equilibria, ωB97M-V's net reactions are 28 kJ/mol (109%) too favourable for the four in which HF replaces a borate's OH, and 6 (47%) off on average for the rest.", "smiles": "OO + [GeH3][GeH2][GeH3] >> O + [OH][GeH]([GeH3])[GeH3]", "free_energy_at_25_C_kJ_per_mol": {"ωB97M-V": -351.1, "PBE0-D3(BJ)": -346.7, "r²SCAN-D4": -348.1, "LC-ωPBE-D3(BJ)": -351.4, "CCSD(T)": -360.8, "ωB97M-V in C-PCM": -342.4}, "energy_without_thermal_terms_by_ωB97M-V_kJ_per_mol": -367.5}, "starts_in_the_search": 9527, "doubts": ["Some of these results are doubtful; see the notes after them."], "series": ["Ge–H, with H or GeH₃ on the centre, in which what changes is the number of GeH₃ groups on the centre", "MH–H with two M′H₃ groups, in which what changes is the elements M and M′", "GeH(GeH₃)₂–H with each etchant"], "structures_ang": {"the separate cluster": ["Ge 0.078 -1.775 1.013", "Ge -0.942 0.286 0.205", "Ge 0.616 1.564 -1.163", "H 1.325 -1.458 1.865", "H -0.905 -2.591 1.881", "H 0.518 -2.656 -0.175", "H -2.202 -0.053 -0.624", "H -1.400 1.145 1.406", "H -0.028 2.865 -1.689", "H 1.074 0.728 -2.376", "H 1.867 1.945 -0.344"], "the reactants' complex": ["Ge 0.383 1.228 -1.724", "Ge -1.371 0.603 -0.150", "Ge -1.245 -1.743 0.492", "H -2.749 0.852 -0.806", "O 2.463 -0.454 1.227", "O 1.799 0.620 1.911", "H 0.013 2.524 -2.477", "H 0.605 0.110 -2.763", "H 1.719 1.471 -0.990", "H -1.294 1.500 1.105", "H -1.412 -2.647 -0.747", "H 0.117 -2.088 1.137", "H -2.342 -2.109 1.514", "H 1.741 -1.097 1.088", "H 1.573 1.230 1.184"], "saddle 1": ["Ge -0.792 2.400 0.371", "Ge 0.149 0.193 0.812", "Ge 2.543 -0.071 0.432", "H -0.567 -0.788 -0.353", "O -2.016 -3.052 -1.925", "O -1.185 -1.776 -0.963", "H -0.432 2.828 -1.063", "H -2.324 2.368 0.526", "H -0.200 3.416 1.368", "H -0.309 -0.392 2.167", "H 2.945 -1.552 0.568", "H 2.889 0.424 -0.984", "H 3.322 0.765 1.466", "H -2.706 -2.460 -2.269", "H -1.316 -2.302 -0.152"], "the products' complex": ["Ge 2.034 -0.656 0.362", "Ge -0.383 -0.965 0.404", "Ge -1.632 0.803 1.535", "H -0.071 0.489 -2.168", "O 0.394 1.264 -2.567", "O -0.836 -0.909 -1.395", "H 2.613 -0.910 1.767", "H 2.366 0.788 -0.061", "H 2.685 -1.633 -0.637", "H -0.796 -2.375 0.890", "H -3.150 0.602 1.349", "H -1.309 0.796 3.042", "H -1.235 2.171 0.946", "H 1.117 1.447 -1.948", "H -1.798 -0.913 -1.520"]}, "notes_on_the_results": {"doubts": ["For saddle 1: Its closed shell is unstable: letting the spins polarise lowers PBE0's energy by 0.01 eV in a small basis, but the energies are the closed shell's.", "The structures' own method gives a barrier 54 kJ/mol lower, so ωB97M-V's own saddle may lie elsewhere."]}, "run_times": ["search by a learned potential (OrbMol-v2) plus a model of solvation, 3 runs (11 to 15 atoms): 18 to 743 s each on 16 vCPUs (AMD EPYC).", "convergence of saddles, with the descents to their ends, by B3LYP-D4 in C-PCM water, in PySCF (15 atoms): 587 s on 8 vCPUs (AMD EPYC).", "relaxation of the lowest candidates by B3LYP-D4 in C-PCM water, in PySCF, 2 runs (15 atoms): 174 to 231 s each on 8 vCPUs (AMD EPYC).", "vibrations by B3LYP-D4 in C-PCM water, in PySCF, 4 runs (12 to 15 atoms): 185 to 214 s each on 16 vCPUs (AMD EPYC).", "relaxation of the lowest candidates by B3LYP-D4 in C-PCM water, in PySCF, 4 runs (3 to 12 atoms): 17 to 58 s each on 4 vCPUs (AMD EPYC).", "vibrations by B3LYP-D4 in C-PCM water, in PySCF, 3 runs (3 to 11 atoms): 7 to 227 s each on 4 vCPUs (AMD EPYC).", "search by a learned potential (OrbMol-v2) plus a model of solvation, 2 runs (3 to 4 atoms): 10 to 60 s each on 4 vCPUs (AMD EPYC).", "def2-TZVPD single points in PySCF, in four functionals in SMD water, and in ωB97M-V also in C-PCM and a vacuum, 7 runs (3 to 15 atoms): 18 to 353 s each on 4 vCPUs (AMD EPYC, Intel Xeon)."]}